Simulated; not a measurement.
{"formula": "Ca3CuIrO6", "space_group": "C2/c", "property": "phonon spectrum", "method": {"name": "harmonic phonons by finite displacements in r²SCAN", "program": "The DFT code for the forces and phonopy 4.13 for the interpolation, with our own scripts for the force constants and sums", "known_error": "In our tests of r²SCAN on magnetic insulators, mostly with a U, the highest optical frequency at Γ, without any longitudinal shift, was typically 1% from the measured one and at worst 35% (17 crystals), and the entropy, which lacks the spins' part, up to 22% too low (4)."}, "notes": ["Those differ slightly, which adds to the error of any difference between the runs, and can by itself fail a check.", "The force constants are from frozen waves at 6 distinct wavevectors, on a superlattice that is at least 12 Å across.", "Its magnetic state has less symmetry than its space group, as has any distortion that comes with it, which can split modes, and where it makes two kinds of one named point, the softer is listed.", "The LO–TO splitting is from Born charges and ε∞ found by perturbation theory with PBEsol+U, on the crystal as relaxed in PBEsol+U, with a U of 7 eV on Cu and 2.5 eV on Ir, so the longitudinal modes and the highest frequency are less sure than the rest.", "The sums over the modes are given whether or not the crystal survives to each temperature, and leave out anharmonicity, thermal expansion and the spins' part.", "An instability between the calculated wavevectors could be missed, as could a weak one to a uniform strain.", "The Debye temperature is that of a Debye spectrum with the same mean frequency, and can lie far from the usual one, which rests on the sound waves.", "The dispersion's lines are in the reciprocal axes of the conventional cell, and run from Γ up to the wave that doubles the primitive cell. A point with * is interpolated, which is least sure for the lowest branches, and can make a real mode imaginary. At ζ = 0 the longitudinal modes have their shift for that direction.", "Wavevectors q are in the reciprocal axes of the conventional cell.", "The values leave out spin–orbit coupling.", "The remaining notes are on the crystal's structure and ground state.", "r²SCAN binds monovalent Cu in oxides too weakly against divalent Cu and the metal, by about 0.1 eV for each Cu atom in our test against measurement. So it makes Cu₂O unstable against CuO and Cu, though the real one is stable.", "The ground state's two gaps alone don't show whether spin–orbit coupling has inverted the bands.", "With spin–orbit coupling a gap in r²SCAN is usually too narrow, unless the bands are inverted, so it needn't be nearer the real one than the gap without.", "The magnetic orders were compared without spin–orbit coupling, which is strong on Ir, and can change which is lowest.", "r²SCAN can choose the wrong magnetic order, or give one to a crystal that really has none."], "caution": "The crystal's structure or ground state is in some doubt; see the notes after the results.", "structure": {"cell": {"a": 8.982, "b": 9.308, "c": 6.458, "beta": 89.89}, "sites": [["Ca", "4e", 0, 0.0994, 0.25], ["Ca", "8f", 0.1887, 0.4228, 0.3775], ["Cu", "4e", 0, 0.6836, 0.25], ["Ir", "4c", 0.25, 0.25, 0], ["O", "8f", 0.0541, 0.3482, 0.0426], ["O", "8f", 0.1428, 0.0685, 0.934], ["O", "8f", 0.2154, 0.3183, 0.7054]], "relaxed_in": "r²SCAN", "starting_structure": "a measured one from the Crystallography Open Database"}, "values": {"has_imaginary_modes": false, "highest_frequency_cm-1": 662, "optical_frequencies_at_gamma_cm-1": [100, 102, 116, 118, 123, 138, 147, 152, 154, 157, 162, 167, 168, 172, 184, 185, 186, 188, 198, 214, 219, 221, 234, 238, 242, 244, 252, 256, 261, 273, 274, 280, 290, 302, 319, 319, 328, 332, 339, 346, 353, 377, 383, 392, 392, 395, 410, 454, 467, 469, 499, 520, 520, 536, 546, 560, 570, 579, 581, 607, 610, 633, 662], "frequencies_at_zone_boundary_cm-1": {"q = (1, 0, 0)": [57, 67, 81, 94, 108, 117, 119, 120, 138, 139, 146, 160, 162, 162, 162, 164, 176, 185, 189, 191, 193, 202, 205, 209, 221, 224, 230, 240, 242, 250, 262, 265, 268, 273, 276, 289, 300, 310, 326, 343, 350, 350, 350, 362, 376, 376, 385, 387, 403, 418, 454, 469, 474, 495, 528, 531, 538, 565, 570, 581, 587, 610, 611, 623, 633, 637], "q = (1/2, 1/2, 0)": [59, 69, 80, 81, 92, 106, 116, 126, 136, 137, 151, 157, 161, 164, 166, 172, 181, 190, 190, 192, 194, 200, 207, 208, 216, 223, 229, 233, 245, 254, 261, 262, 274, 282, 284, 288, 309, 318, 326, 332, 344, 347, 356, 356, 369, 379, 387, 388, 405, 410, 457, 461, 492, 496, 523, 528, 548, 552, 559, 569, 582, 607, 618, 627, 638, 645], "q = (1/2, 1/2, 1/2)": [67, 87, 91, 99, 104, 109, 121, 128, 138, 138, 144, 158, 160, 163, 168, 171, 174, 175, 184, 194, 201, 205, 209, 214, 221, 226, 229, 235, 241, 247, 248, 260, 270, 272, 279, 281, 292, 319, 329, 335, 342, 347, 358, 361, 364, 372, 376, 388, 422, 442, 462, 477, 478, 481, 520, 523, 541, 564, 575, 577, 585, 610, 618, 632, 632, 645], "q = (0, 0, 1/2)": [71, 71, 86, 86, 118, 118, 127, 127, 134, 134, 155, 155, 159, 159, 170, 170, 173, 173, 185, 185, 200, 200, 212, 212, 218, 218, 229, 229, 253, 253, 267, 267, 270, 270, 290, 290, 301, 301, 314, 314, 343, 343, 367, 367, 369, 369, 386, 386, 432, 432, 454, 454, 491, 491, 523, 523, 555, 555, 571, 571, 596, 596, 612, 612, 649, 649], "q = (1, 0, 1/2)": [88, 88, 109, 109, 119, 119, 128, 128, 134, 134, 145, 145, 154, 154, 160, 160, 167, 167, 192, 192, 202, 202, 221, 221, 225, 225, 228, 228, 237, 237, 253, 253, 276, 276, 287, 287, 303, 303, 324, 324, 348, 348, 358, 358, 371, 371, 375, 375, 432, 432, 458, 458, 489, 489, 522, 522, 559, 559, 592, 592, 602, 602, 619, 619, 627, 627]}, "dispersion_cm-1": {"(ζ, 0, 0)": {"ζ = 0": [0, 0, 0, 100, 102, 116, 118, 123, 142, 147, 152, 156, 157, 162, 167, 172, 173, 184, 185, 186, 190, 198, 219, 221, 223, 234, 238, 242, 247, 252, 260, 261, 273, 275, 279, 290, 302, 319, 328, 331, 332, 339, 346, 353, 383, 392, 392, 394, 395, 411, 454, 468, 482, 499, 520, 532, 540, 560, 565, 570, 579, 607, 610, 617, 633, 662], "ζ = 1/2*": [52, 61, 82, 84, 99, 110, 118, 125, 136, 139, 140, 157, 162, 166, 170, 171, 175, 176, 183, 184, 193, 207, 212, 215, 221, 222, 233, 236, 246, 252, 261, 265, 267, 281, 283, 294, 305, 322, 328, 333, 340, 343, 351, 356, 372, 377, 383, 395, 403, 409, 459, 463, 490, 493, 525, 528, 549, 558, 566, 569, 579, 603, 615, 630, 630, 649], "ζ = 1": [57, 67, 81, 94, 108, 117, 119, 120, 138, 139, 146, 160, 162, 162, 162, 164, 176, 185, 189, 191, 193, 202, 205, 209, 221, 224, 230, 240, 242, 250, 262, 265, 268, 273, 276, 289, 300, 310, 326, 343, 350, 350, 350, 362, 376, 376, 385, 387, 403, 418, 454, 469, 474, 495, 528, 531, 538, 565, 570, 581, 587, 610, 611, 623, 633, 637]}, "(0, ζ, 0)": {"ζ = 0": [0, 0, 0, 100, 102, 116, 118, 124, 138, 148, 152, 154, 157, 163, 168, 170, 172, 184, 186, 187, 198, 214, 218, 220, 221, 234, 239, 242, 244, 252, 256, 271, 273, 274, 279, 293, 302, 319, 328, 332, 339, 346, 347, 353, 377, 385, 392, 395, 406, 410, 454, 467, 469, 501, 520, 529, 536, 546, 568, 576, 581, 607, 610, 627, 633, 662], "ζ = 1/2*": [45, 50, 80, 88, 94, 116, 119, 124, 126, 145, 154, 156, 162, 163, 168, 171, 175, 183, 190, 195, 197, 204, 206, 214, 218, 222, 229, 243, 245, 258, 259, 262, 271, 273, 282, 287, 306, 308, 328, 332, 342, 348, 358, 360, 372, 384, 389, 391, 403, 415, 452, 471, 471, 500, 526, 532, 536, 541, 568, 584, 589, 602, 614, 626, 628, 655], "ζ = 1": [57, 67, 81, 94, 108, 117, 119, 120, 138, 139, 146, 160, 162, 162, 162, 164, 176, 185, 189, 191, 193, 202, 205, 209, 221, 224, 230, 240, 242, 250, 262, 265, 268, 273, 276, 289, 300, 310, 326, 343, 350, 350, 350, 362, 376, 376, 385, 387, 403, 418, 454, 469, 474, 495, 528, 531, 538, 565, 570, 581, 587, 610, 611, 623, 633, 637]}, "(0, 0, ζ)": {"ζ = 0": [0, 0, 0, 100, 103, 116, 118, 123, 141, 147, 152, 156, 157, 162, 167, 169, 172, 184, 185, 186, 188, 198, 219, 221, 234, 238, 239, 242, 247, 252, 257, 261, 273, 279, 280, 290, 302, 319, 320, 328, 332, 346, 347, 353, 379, 383, 392, 392, 395, 436, 454, 468, 474, 499, 520, 534, 546, 559, 560, 570, 579, 607, 610, 612, 633, 662], "ζ = 1/4*": [37, 43, 76, 96, 108, 113, 119, 123, 142, 144, 153, 156, 156, 162, 167, 167, 175, 177, 184, 188, 200, 203, 211, 212, 222, 231, 237, 238, 248, 252, 259, 266, 266, 275, 288, 295, 297, 314, 318, 322, 333, 342, 354, 364, 373, 377, 385, 391, 417, 435, 451, 464, 479, 501, 517, 529, 553, 557, 561, 574, 583, 606, 609, 613, 638, 659], "ζ = 1/2": [71, 71, 86, 86, 118, 118, 127, 127, 134, 134, 155, 155, 159, 159, 170, 170, 173, 173, 185, 185, 200, 200, 212, 212, 218, 218, 229, 229, 253, 253, 267, 267, 270, 270, 290, 290, 301, 301, 314, 314, 343, 343, 367, 367, 369, 369, 386, 386, 432, 432, 454, 454, 491, 491, 523, 523, 555, 555, 571, 571, 596, 596, 612, 612, 649, 649]}}, "density_of_states": {"bin_width_cm-1": 40, "percent_of_modes": [0, 3, 7, 10, 12, 11, 9, 6, 8, 7, 3, 4, 3, 5, 5, 6, 1]}, "mean_frequency_cm-1": 311, "mean_frequency_by_element_cm-1": {"Ca": 207, "Cu": 207, "Ir": 192, "O": 401}, "debye_temperature_of_the_mean_frequency_K": 597, "widest_gap_cm-1": 12, "branch_groups": [{"branches": 54, "range_cm-1": [0, 501], "kinetic_energy_percent": {"O": 46, "Ca": 33, "Cu": 11, "Ir": 10}}, {"branches": 12, "range_cm-1": [513, 662], "kinetic_energy_percent": {"O": 94}}], "zero_point_energy_meV_per_atom": 57.9, "vibrational_free_energy_meV_per_atom": {"50 K": 58, "100 K": 56, "200 K": 46, "298 K": 28, "600 K": -65, "1000 K": -246}, "vibrational_entropy_J_per_K_mol_atoms": {"50 K": 1.2, "100 K": 5.1, "200 K": 14.0, "298 K": 21.4, "600 K": 36.9, "1000 K": 49.2}, "isochoric_heat_capacity_J_per_K_mol_atoms": {"50 K": 3.0, "100 K": 8.9, "200 K": 16.6, "298 K": 20.2, "600 K": 23.6, "1000 K": 24.4}, "isochoric_specific_heat_at_298_K_J_per_g_K": 0.472, "mean_on_site_force_constant_N_per_m": {"Ca": 111, "Cu": 213, "Ir": 652, "O": 174}, "rms_displacement_along_one_axis_at_298_K_Å": {"Ca": 0.082, "Cu": 0.081, "Ir": 0.058, "O": 0.091}, "rms_displacement_along_one_axis_at_0_K_Å": {"Ca": 0.048, "Cu": 0.042, "Ir": 0.026, "O": 0.058}, "rms_displacement_by_axis_at_298_K_Å": {"Ca": {"a": 0.083, "b": 0.084, "c": 0.08}, "Cu": {"a": 0.075, "b": 0.095, "c": 0.072}, "Ir": {"a": 0.059, "b": 0.061, "c": 0.055}, "O": {"a": 0.088, "b": 0.102, "c": 0.082}}}, "ground_state": {"method": "r²SCAN", "program": "dft", "energy_above_hull_meV_per_atom": 38, "magnetic_order": "antiferromagnetic"}, "notes_on_the_results": {"notes": ["The optical frequencies at Γ are without the shift of the longitudinal modes, which takes none above the highest.", "The zone's boundary is listed only where a wave doubles the cell. The softest mode there has 68% of its kinetic energy on O, 20% on Cu and 12% on Ca. O moves furthest.", "The forces are those of its calculated antiferromagnetic order at 0 K.", "The remaining notes are on the crystal's structure and ground state.", "Without a U, the gap in r²SCAN of a compound with moments on an open d shell can be several times too narrow."]}, "run_times": {"this_property": ["r²SCAN single point, 301 runs (spin-polarised): from 69 s (22 atoms, 240 k-points) to 8.1 min (44 atoms, 120 k-points) on 16 vCPUs, summing to 18 h.", "PBEsol+U single point, 8 runs (22 atoms, spin-polarised): from 17 s (24 k-points, light settings) to 50 s (32 k-points) on 4 vCPUs (AMD EPYC), summing to 4.6 min.", "PBEsol+U single point, 2 runs (22 atoms, spin-polarised): 52 s (144 k-points) and 76 s (192 k-points) on 16 vCPUs (AMD EPYC).", "PBEsol+U search for the lowest filling of the orbitals, 2 runs (22 atoms, 12 k-points, spin-polarised, light settings): 24 s to 1.7 min each on 4 vCPUs (AMD EPYC).", "PBEsol+U single point, 2 runs (22 atoms, spin-polarised): 25 s (24 k-points, light settings) and 80 s (32 k-points) on 4 vCPUs (AMD EPYC).", "PBEsol+U relaxation (22 atoms, 80 k-points, spin-polarised, 6 steps): 53 s on 16 vCPUs (AMD EPYC).", "PBEsol+U single point with band energies, 2 runs (22 atoms, 144 k-points, spin-polarised): 59 s (bands at 42 k-points) and 95 s (bands at 250 k-points) on 16 vCPUs (AMD EPYC).", "PBEsol+U DFPT permittivity and Born charges with their ground state (22 atoms, 144 k-points, 288-point k-mesh for the field's response in a reduced basis, spin-polarised): 10 min on 32 vCPUs (AMD EPYC).", "phonopy, phonon spectrum and thermal properties from given force constants (22 atoms): 15 s on 4 vCPUs (Intel Xeon).", "phonopy, phonon density of states from given force constants (22 atoms): 6 s on 4 vCPUs (Intel Xeon).", "phonopy, phonon dispersion from given force constants (22 atoms): 2 s on 4 vCPUs (Intel Xeon).", "Together these used 301 vCPU-hours."]}}